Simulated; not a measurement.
{"formula": "Sr3B6O11F2", "space_group": "P2_1", "property": "point defect", "of": {"defect": "interstitial H"}, "method": {"name": "HSE06 supercell at one k-point, with the atoms held where r²SCAN left them after a search in PBEsol, and corrected for its size", "program": "VASP 6.6.1, with our DFT code for the band gap and the permittivities, and pydefect 0.10.1 for the correction", "known_error": "Hydrogen's levels were 0.09 eV from measured ones on average in eight semiconductors, though in wide gaps it came out deep where a shallow state is also seen."}, "notes": ["Charges from +1 to −1 were calculated, in a supercell of 88 atoms whose images lie 10.2 Å apart. There, at one mean-value k-point, away from Γ, VASP relaxed 13 defect structures with PBEsol, and then, with r²SCAN, the best at each charge that the defect held. A relaxation stops, often at its first step in the second functional, once it is predicted to gain under 4 meV more in the first or 8 meV in the second, and that gain is counted. One that runs out of steps may have up to 50 meV left. The size correction (after Kumagai and Oba) uses a static permittivity of 7.3 to 8.6 by axis.", "Only its likeliest places were calculated, so a lower one may have been missed. Only the nearest neighbours are listed, so longer bonds may be left out.", "The remaining notes are on the crystal's structure and ground state.", "The gap in r²SCAN is typically 20 to 30% too narrow, by our tests."], "caution": "Some of these results are doubtful; see the notes after them.", "values": {"host_band_gap_eV": 7.24, "stable_charges": [1, -1], "transition_levels": [{"charges": "+1/-1", "above_valence_band_eV": 3.86, "below_conduction_band_eV": 3.38}]}, "structure": {"cell": {"a": 6.386, "b": 8.251, "c": 9.391, "beta": 101.55}, "sites": [["Sr", "2a", 0.0192, 0, 0.2369], ["Sr", "2a", 0.4354, 0.6391, 0.4683], ["Sr", "2a", 0.4536, 0.1555, 0.9474], ["B", "2a", 0.0094, 0.3154, 0.4439], ["B", "2a", 0.0698, 0.6382, 0.1436], ["B", "2a", 0.1044, 0.8607, 0.9369], ["B", "2a", 0.1078, 0.0988, 0.6272], ["B", "2a", 0.27, 0.3782, 0.2101], ["B", "2a", 0.3289, 0.8543, 0.7334], ["O", "2a", 0.0135, 0.1935, 0.7277], ["O", "2a", 0.0518, 0.4772, 0.4487], ["O", "2a", 0.0779, 0.0367, 0.9571], ["O", "2a", 0.0881, 0.292, 0.1628], ["O", "2a", 0.136, 0.7843, 0.079], ["O", "2a", 0.1622, 0.2111, 0.5148], ["O", "2a", 0.1809, 0.7518, 0.6281], ["O", "2a", 0.2726, 0.5435, 0.2003], ["O", "2a", 0.2959, 0.8265, 0.8785], ["O", "2a", 0.3075, 0.0237, 0.692], ["O", "2a", 0.4518, 0.295, 0.2727], ["F", "2a", 0.3357, 0.4404, 0.9021], ["F", "2a", 0.3722, 0.9209, 0.3884]], "relaxed_in": "r²SCAN", "starting_structure": "a measured one from the Crystallography Open Database"}, "ground_state": {"method": "r²SCAN", "program": "our DFT code", "energy_above_hull_meV_per_atom": 0, "magnetic_order": "none"}, "notes_on_the_results": {"notes": ["VASP then ran HSE06 on three of the defect's structures and on the perfect cell, with the atoms held. Those are the states that were stable in r²SCAN or might become so, and the hybrid hasn't tested any other charge. The valence-band top is the perfect cell's highest level, moved by r²SCAN's step from its k-point to the true top, and the gap of 7.2 eV is HSE06's by our DFT code.", "As the Fermi level rises through the gap, the defect's charge goes from +1 to −1. (+1/−1) lies 3.86 eV above the valence-band top and 3.38 eV below the conduction-band bottom. It takes more than one electron at once (negative U), and there the charge 0 lies 1.70 eV higher.", "Counting from the valence-band top, the study from r²SCAN's energies, in the same gap, has (+1/−1) at 3.77 eV.", "At a charge of +1, it has 2 F at 1.12 to 1.18 Å, and one F atom has moved 0.8 Å towards it. At a charge of −1, it has 1 B at 1.23 Å.", "HSE06 often makes so wide a gap too narrow, by a few tenths of an eV or, in the widest, by over 2 eV, so levels may lie further from one edge or both than is given, and one just inside the true gap may be missed."]}, "run_times": {"this_property": ["Our DFT code, r²SCAN single point (44 atoms, 24 k-points): 37 s on 4 vCPUs (Intel Xeon 6975P-C).", "Our DFT code, HSE06 single point (44 atoms, 12 k-points): 64 s on 16 vCPUs (AMD EPYC).", "Our DFT code, r²SCAN single point with band energies (44 atoms, 36 k-points, bands at 4 k-points): 10 s on 16 vCPUs (AMD EPYC).", "Our DFT code, r²SCAN DFPT Γ-point phonons, permittivity and Born charges with their ground state (44 atoms, 24 k-points, further k-points of its own for the field's response): 3.6 min on 16 vCPUs (AMD EPYC).", "pydefect, finite-size charge corrections, 15 runs: 2 to 3 s each on 4 vCPUs (AMD EPYC), summing to 37 s.", "Its runs, timed or not, include those on the perfect crystal, and the semilocal search for the defect's structures."]}}